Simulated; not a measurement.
{"step": "SiICH3* → CH3* + SiI*", "face": "NbSi₂(10-12)", "about": "Part of a network of reactions for the thermal atomic layer deposition of NbSi2 on itself. The slab was cut from the crystal at rev-vdW-DF2's lattice (a = 4.810, c = 6.607 Å), and is 7.6 Å thick, with its lowest 52% of atoms held and Si outermost. In rev-vdW-DF2 it had the lowest surface energy, by only 1 to 3%, of 24 endings of 6 low-index faces that aren't polar, each in its smallest cell, at chemical potentials midway between those of the film's equilibria with its two neighbouring solids. In rev-vdW-DF2's tests of this slab with Cl, CO and an adatom, a finer k-mesh than the energies' moved an energy of adsorption by up to 0.006 eV (0.5%), a wider cell (where the site was the same) by 0.01 eV (1.0%), and more held layers by 0.03 eV (2.5%), where the percentages are of those energies' mean size.", "method": "Plane-wave PAW DFT in our DFT code. rev-vdW-DF2 made the structures and vibrations, from starts that learned potentials proposed, and r²SCAN+rVV10, optB88-vdW and RPBE are single points on those structures. optB88-vdW is close kin to rev-vdW-DF2, so their agreement shows little, and RPBE has no dispersion, so it binds large fragments too weakly. A star marks what is adsorbed. Each fragment is alone in its cell on a clean face, where a film that grows is crowded and rough. Energies are electronic, with no zero-point energy unless they say so. The slab is Nb27Si60, with its lowest 45 atoms held, in a cell of 1.53 nm² by 25 Å, with a dipole correction. Its k-mesh is 2×2 shifted for structures and 3×3 shifted for energies, which are extrapolated from a Gaussian smearing of 0.2 eV. Each energy had a search for lower electronic states. rev-vdW-DF2's also tested for a magnet, and the other methods have spin only where it found one. Wavenumbers are with the slab held still, so by the reduced mass the stretch of a bond to one of its atoms is too low, by up to about half where that atom is much the lighter. Reactants and products are each at their lowest found, and apart, from runs that aren't among those timed here. Atoms count as bonded within 1.22 times the sum of their covalent radii plus 0.1 Å, and hollows of different stacking aren't told apart.", "search": "The learned potential PET-MAD began 18 scans and 40 guesses with the bonds half made, and refined the lowest, which it also tried at 24 other places. Another learned potential climbed from 32 copies of the lowest tops. DFT tried 3 of the lowest paths, and a lower one may exist. Moves between sites and conformers are taken to be faster than the step. One calculator jumped between all these structures, which is the likely cause of any warning on its trajectory's energy.", "known_errors": ["Against 15 barriers of small molecules on Ru, Rh, Ir and NiAl, derived from measurements (three are those of functionals that match molecular beams, one of them RPBE), the mean absolute error was 0.41 eV (46% of the mean size) in rev-vdW-DF2, 0.50 (55%) in r²SCAN+rVV10, 0.35 (39%) in optB88-vdW and 0.16 (18%) in RPBE. On average rev-vdW-DF2 put the 7 from the gas 0.56 eV (77%) too low, the 5 splittings on the surface 0.29 eV (31%) too low and the 3 recombinations 0.28 eV (22%) too high. In rev-vdW-DF2, 29 differences between them of over 0.2 eV (0.87 on average) were 58% off, and 86% had the right sign. So rev-vdW-DF2 missed our pass mark (0.2 eV and 25%, with differences under 50% off and 85% right in sign). RPBE met it. Trends between faces are barely tested. No measured case had a halogen, a precursor or a large ligand, or was on Mo or a silicide.", "A random 162 steps were searched again on PET-MAD alone, about three times as hard and from another seed. In rev-vdW-DF2 its top was over 0.1 eV lower (about 14% of a typical barrier) in 24, and that much higher in 11. Only 10 of the lower ones were converged saddles that lead to the products, and those were at most 0.5 eV lower.", "As a test of the program alone, VASP made r²SCAN+rVV10 single points on the same structures for 1099 steps of smaller fragments without spin. Its barriers differed from our DFT code's by a mean 0.004 eV (0.6% of their mean size), and by at most 0.03."], "outcome": "The top is a saddle that was converged on DFT's forces, with a negative curvature along its mode. DFT relaxations from its two sides gave the structures before and after it. Those could stop at 0.05 eV/Å, so either may be a shelf and no true minimum.", "top_above_the_reactants_eV": {"r²SCAN+rVV10": 1.11, "RPBE": 1.11}, "reaction_energy_eV": {"rev-vdW-DF2": -0.51, "r²SCAN+rVV10": -0.58, "optB88-vdW": -0.47, "RPBE": -0.5, "range": "0.11 eV, 21% of their mean size (0.11 eV without RPBE)", "signs": "agree"}, "rates": {"about": "By transition-state theory, at kT/h over the highest in free energy of the top and the two sides, with no tunnelling, diffusion or count of equivalent paths. Where two fragments meet, a constant is per site, and is to be multiplied by both coverages. The adsorbate's atoms vibrate harmonically on a rigid slab, with imaginary modes and those under 50 cm⁻¹ raised to that, which understates the entropy of what is loosely bound.", "°C": [200, 300, 400], "forward": {"rev-vdW-DF2_zero_point_change_to_the_top_eV": -0.03, "rev-vdW-DF2_prefactor_over_the_top_at_300_°C_per_s": "9.8e+11", "log10_rate_constant_per_s": {"rev-vdW-DF2": [0.3, 2.4, 3.8], "r²SCAN+rVV10": [0.5, 2.5, 3.9], "optB88-vdW": [0.3, 2.4, 3.8], "RPBE": [0.5, 2.5, 4.0], "range": [0.2, 0.1, 0.2], "range_without_RPBE": [0.2, 0.1, 0.1]}}, "backward": {"rev-vdW-DF2_zero_point_change_to_the_top_eV": -0.02, "rev-vdW-DF2_prefactor_over_the_top_at_300_°C_per_s": "8.2e+12", "log10_rate_constant_per_s": {"rev-vdW-DF2": [-4.3, -1.2, 0.9], "r²SCAN+rVV10": [-4.8, -1.7, 0.5], "optB88-vdW": [-3.8, -0.9, 1.2], "RPBE": [-4.0, -1.0, 1.1], "range": [1.0, 0.8, 0.7], "range_without_RPBE": [1.0, 0.8, 0.7]}}}, "in_rev-vdW-DF2": {"apart": {"SiICH3*": "Si to 2 Nb and 1 Si; I to 1 Nb and 1 Si", "CH3*": "C to 1 Nb and 1 Si; H to 1 Nb", "SiI*": "Si to 2 Nb and 2 Si"}, "along_the_path": {"before": {"eV_against_the_top_on_the_structures_mesh": -1.02, "parting_C1–Si5_Å": 1.89, "bonded": "Si to 2 Si"}, "top": {"eV_against_the_top_on_the_structures_mesh": 0.0, "parting_C1–Si5_Å": 2.25, "bonded": "C to 1 Si; Si to 1 Nb and 3 Si"}, "after": {"eV_against_the_top_on_the_structures_mesh": -0.87, "parting_C1–Si5_Å": 3.25, "bonded": "C to 1 Nb and 1 Si; H to 1 Nb; Si to 1 Nb and 3 Si"}}, "at_the_top": {"bonds_to_the_slab_Å": {"C1–Si(s)": [2.2], "Si5–Si(s)": [2.32, 2.45, 2.73], "Si5–Nb(s)": [2.57]}, "own_bonds_Å": {"C1–H2": 1.11, "C1–H3": 1.1, "C1–H4": 1.1, "C1–Si5": 2.25, "Si5–I6": 2.51}, "bader_charge_e": -0.5, "bader_charges_e": {"C1": -0.64, "H2": 0.06, "H3": 0.02, "H4": 0.06, "Si5": 0.42, "I6": -0.41}, "work_function_eV": {"clean": 4.98, "with_it": 4.68}, "d_band_centre_of_the_bonded_atoms_when_clean_eV": 0.59, "largest_move_of_a_slab_atom_Å": 0.77, "wavenumbers_cm-1": "251i 24 38 93 142 153 232 308 336 402 633 688 1194 1349 1371 2877 2930 2990", "structure_Å": "C1 0.00 0.00 1.52; H2 -0.58 0.40 2.36; H3 -0.52 -0.93 1.22; H4 0.99 -0.22 1.95; Si5 -0.69 1.98 0.70; I6 -0.55 3.15 2.92; Si(s) 0.96 0.53 -0.40; Nb(s) 0.24 2.79 -1.56; Si(s) -2.60 1.50 -0.53; Si(s) -1.15 4.56 -0.05"}}, "doubts": ["Some of these results are doubtful; see the notes after them."], "notes_on_the_results": {"doubts": ["SiI* has a pose 0.26 eV lower in rev-vdW-DF2 that counts as broken, though its Si–I distance is only 3.29 Å, so its energy depends on where a bond is taken to end.", "The top moves an atom of the slab by 0.77 Å, so it doesn't simply lie on the face as that was cut."]}, "run_times": ["a search for a fragment's poses with the learned potential PET-MAD (93 atoms): 432 s on 16 vCPUs (AMD EPYC).", "a search for a step's saddles with the learned potential PET-MAD (93 atoms): 1,758 s on 16 vCPUs (Intel Xeon).", "rev-vdW-DF2 search for a saddle and its ends in our DFT code, with the learned potential PET-MAD choosing the steps, 2 runs (93 atoms): 1,343 to 1,369 s each on 16 vCPUs (AMD EPYC, Intel Xeon).", "rev-vdW-DF2 relaxation of a slab in our DFT code (87 atoms): 33 s on 16 vCPUs (AMD EPYC).", "rev-vdW-DF2 single point on a slab in our DFT code, with a search for lower electronic states, 3 runs (87 to 93 atoms): 16 to 354 s each on 16 vCPUs (AMD EPYC, Intel Xeon).", "r²SCAN+rVV10 single point on a slab in our DFT code, with a search for lower electronic states, 2 runs (87 to 93 atoms): 89 to 232 s each on 16 vCPUs (AMD EPYC, Intel Xeon).", "optB88-vdW single point on a slab in our DFT code, with a search for lower electronic states, 2 runs (87 to 93 atoms): 48 to 61 s each on 16 vCPUs (AMD EPYC).", "RPBE single point on a slab in our DFT code, with a search for lower electronic states, 2 runs (87 to 93 atoms): 24 to 45 s each on 16 vCPUs (AMD EPYC).", "searches for saddles and their ends with a learned potential, and not DFT (93 atoms): 10 s on one shared H100.", "rev-vdW-DF2 force constants of an adsorbate by finite differences in our DFT code (93 atoms): 937 s on 16 vCPUs (AMD EPYC)."]}